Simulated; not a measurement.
{"formula": "Cd3ZnTe4", "space_group": "P-43m", "property": "barrier to an atom's migration", "of": {"atom": "Te", "mechanism": "interstitial", "path": "the easiest"}, "method": {"name": "r²SCAN+rVV10 in a supercell, on paths from nudged elastic bands in the learned potential PET-MAD", "program": "The DFT code, with UPET 0.3.1 and ASE 3.30 for the paths", "known_error": "For insulators' own interstitials we have compared only four barriers with measurements, and plain r²SCAN was 0.2 to 0.4 eV too low for F in three fluorites, and 0.06 for Ag in AgBr."}, "notes": ["The barrier is the least energy, above the lowest form of one isolated interstitial, at which the hops that were found join into an endless path. The energy to make the interstitial, its binding to other defects, and zero-point motion are left out.", "The supercell has 64 atoms and repeats every 12.8 Å, with the crystal's lattice held. The supercell is neutral, but its interstitial may pass charge to the crystal's bands, and a real one may be charged.", "The potential's own values, the hops' lengths, the neighbours at the saddle and the size corrections come from structures that the learned potential PET-MAD relaxed and DFT didn't. The potential was trained on r²SCAN.", "Each energy has its own size correction, for the strain between the defect and its periodic copies, which the potential finds in a cell of 256 atoms.", "For such a defect a potential can be much farther from DFT than for a simple ion in a salt.", "Fixed settings of the search for hops, unless a run says otherwise: BFGS relaxes the defect's forms to 0.015 eV/Å or for 150 steps, whichever comes first. A band starts with 5 to 9 images between its ends, and has springs of 1 eV/Å² and the improved tangent. FIRE moves it to 0.3 eV/Å or for 25 steps, and then, with its top image climbing and looser limits for the others, to 0.04 eV/Å or for 80 steps. A band that passes a resting place is split there. A top image that hasn't settled is then moved on its own, by BFGS. A hop is given up if its ends relax to other places, if over 0.12 eV/Å is left on its top image, or if an atom jumps over 2.2 Å between images. In a larger cell BFGS relaxes each form and saddle to 0.01 eV/Å or for 110 steps, with a saddle kept from moving along its band. Any band still running 120 minutes into the search is stopped, and so is any relaxation at 180 minutes.", "Fixed settings of DFT's correction of a hop: it takes up to 10 quasi-Newton steps, which start from the potential's force constants and move no atom over 0.2 Å. They end once the next is predicted to change the energy by under 0.02 eV, or 0.06 after the last that is allowed, and that change is added. A saddle whose first forces reach 0.15 eV/Å (rms) is also tested by a step off it, if any step is left.", "The values leave out spin–orbit coupling.", "The remaining notes are on the crystal's structure and ground state.", "The gap in r²SCAN+rVV10 is typically 20 to 30% too narrow, by our tests.", "With spin–orbit coupling a gap in r²SCAN+rVV10 is usually too narrow, so it needn't be nearer the real one than the gap without."], "caution": "Some of these results are doubtful; see the notes after them.", "values": {"barrier_eV": 0.3, "path_crosses_the_crystal": "along ⟨110⟩, or along a like direction in a separate row", "hops_calculated_in_DFT": [{"between": "form A and form A", "atoms_move_by_Å": [1.85, 1.41, 1.41], "saddle_above_the_lowest_form_eV": 0.3}], "neighbours_of_the_atom_that_moves_farthest": {"at_the_limiting_saddle": "1 Cd at 2.65 Å and 2 Te at 2.96 Å", "nearest_other_atom_there": "Cd at 3.49 Å", "nearest_Cd_there_had_they_not_moved": "1.99 Å"}, "size_correction_in_the_barrier_eV": 0.0, "by_the_learned_potential_alone": {"barrier_eV": 0.36, "energies_along_the_limiting_hop_without_size_correction_eV": [0.0, 0.11, 0.29, 0.36, 0.28, 0.09, 0.0], "limiting_hop_bows_by_Å": 0.2}}, "structure": {"cell": {"a": 6.406}, "sites": [["Cd", "3c", 0, 0.5, 0.5], ["Zn", "1a", 0, 0, 0], ["Te", "4e", 0.2393, 0.2393, 0.2393]], "relaxed_in": "r²SCAN+rVV10", "starting_structure": "an ordered model of a disordered alloy, made by putting other elements into a structure from the Materials Project or the Crystallography Open Database and relaxing it with the learned potential PET-OMat"}, "ground_state": {"method": "r²SCAN+rVV10", "program": "dft", "energy_above_hull_meV_per_atom": 8, "magnetic_order": "none"}, "notes_on_the_results": {"notes": ["As the potential relaxes it, without DFT, the interstitial can rest in several forms. Form A is a pair of Te atoms 2.79 Å apart, in place of one on a site of Te. Form B, which is 0.36 eV higher, is a pair of Te atoms 2.71 Å apart, in place of one on a site of Te.", "For the interstitial and the saddle, DFT's energy is that of a structure which the potential relaxed and DFT didn't, since DFT's forces on it were already small. The path also needs 1 other kind of hop, with a lower saddle, which this calculation left to the potential. The path that was followed crosses the crystal along ⟨110⟩. With other hops, which only the potential followed here and puts no higher than the limiting one, a path crosses the crystal in all three directions.", "The interstitial and the saddle were both started with a spin, and ended with none.", "On the potential's interstitial and saddle, r²SCAN+rVV10 found forces of 0.05 eV/Å (rms), so small that the energy to be gained by relaxing was only estimated.", "Joining hops into one network in all three directions takes 0.34 eV, by a calculation that rests partly on structures which only the potential relaxed.", "In the supercell the potential has 0.36 eV for the saddle that limits its own easiest path, and on the same structures, with no atom moved, a second potential, PET-OMat, has 0.27 eV.", "The search follows a limited number of forms and hops, and can miss a lower path. Of 40 candidate hops, 8 were followed to a saddle, and 2 of those proved to be several hops in a row."]}, "run_times": {"this_property": ["The learned potential PET-MAD, relaxations and nudged elastic bands for an interstitial's hops (65 atoms, at least 8 paths, minima and saddles relaxed again with 257 atoms): 6.8 min on 16 vCPUs (AMD EPYC).", "The learned potential PET-MAD, finite-difference Hessian to precondition DFT's steps, 2 runs (65 atoms): 43 to 48 s each on 4 vCPUs (Intel Xeon).", "r²SCAN+rVV10 single point, 2 runs (65 atoms, 1 k-point, spin-polarised): 25 to 35 s each on 16 vCPUs (AMD EPYC).", "Together these used 2.2 vCPU-hours."]}}